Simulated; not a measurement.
{"formula": "Sc2PdPtGa4", "space_group": "Amm2", "property": "relaxed structure and formation energy", "method": {"name": "r²SCAN", "program": "dft", "known_error": "On alloys and other crystals with few anions or none in our tests, it missed measured formation enthalpies by 0.05 eV per atom and volumes by 1.5% on average. Its competing phases and elements may have used any of our builds. Put on one zero, their energies agreed within 0.13 meV per atom in nine of ten, but about one magnetic run in fifty ended in another state."}, "notes": ["A learned potential took the relaxation's first steps, and DFT finished it. No distortion of lower symmetry was looked for, except any that an order of spins or orbitals brings, so the crystal may be unstable against one.", "The values with spin–orbit coupling rest on a further run, with no atom moved. All the others leave it out.", "The hull is built from a list of measured and predicted phases of these elements, in the same method. Most of those were relaxed by a learned potential and then loosely by DFT, which in a few left the potential's cell as it was.", "In our tests the cohesive energies of 22 transition metals missed by 0.4 eV per atom on average, and a compound carries its elements' errors in proportion.", "The states at the Fermi level are averaged over about 0.1 eV.", "A label such as Sc1 counts that element's sites, in the structure's order.", "The formation energy is relative to hcp Sc (ferromagnetic in r²SCAN, unlike the real metal; the moments lower that metal by about 40 meV per Sc atom), fcc Pd (ferromagnetic in r²SCAN, unlike the real metal; the moments lower that metal by about 10 meV per Pd atom), fcc Pt and α-Ga.", "Our list of phases has no other structure of this formula, so none was compared."], "structure": {"cell": {"a": 6.49, "b": 4.237, "c": 9.78}, "sites": [["Sc", "2a", 0, 0, 0], ["Sc", "2b", 0.5, 0, 0.1677], ["Pd", "2a", 0, 0, 0.2858], ["Pt", "2b", 0.5, 0, 0.8811], ["Ga", "4c", 0.1995, 0, 0.7113], ["Ga", "4c", 0.2979, 0, 0.4553]], "relaxed_in": "r²SCAN", "before_relaxation": {"source": "a calculated one from the Open Quantum Materials Database", "space_group": "Amm2", "cell": {"a": 6.555, "b": 4.247, "c": 9.847}, "sites": [["Sc", "2a", 0, 0, 0], ["Sc", "2b", 0.5, 0, 0.1648], ["Pd", "2a", 0, 0, 0.2856], ["Pt", "2b", 0.5, 0, 0.8781], ["Ga", "4c", 0.2001, 0, 0.7096], ["Ga", "4c", 0.2973, 0, 0.4536]]}}, "values": {"formation_energy_eV_per_atom": -0.872, "energy_above_hull_meV_per_atom": 1, "cohesive_energy_eV_per_atom": 4.52, "band_gap_eV": 0.0, "states_at_fermi_level_per_eV_per_atom": 0.37, "unenhanced_sommerfeld_coefficient_mJ_per_K2_per_mol_of_atoms": 0.88, "density_g_per_cm3": 8.28, "volume_Å3_per_atom": 16.81, "magnetic_order": "none", "formation_energy_with_spin_orbit_eV_per_atom": -0.868, "band_gap_with_spin_orbit_eV": 0.0, "states_at_fermi_level_with_spin_orbit_per_eV_per_atom": 0.37, "dimensions_of_bonding": 3, "is_polar": true, "nearest_neighbours_Å": {"Pd–Ga": 2.55, "Pt–Ga": 2.56, "Sc–Pd": 2.8, "Sc–Pt": 2.8}, "neighbours": {"Sc1": "3 Pd (1 at 2.80 and 2 at 2.98 Å), 10 Ga (4 at 2.90, 2 at 3.11 and 4 at 3.23 Å), 2 Pt at 3.45 Å and 2 Sc at 3.64 Å", "Sc2": "3 Pt (1 at 2.80 and 2 at 2.97 Å), 10 Ga (4 at 2.91, 2 at 3.10 and 4 at 3.24 Å), 2 Pd at 3.44 Å and 2 Sc at 3.64 Å", "Pd": "6 Ga (2 at 2.55 and 4 at 2.59 Å) and 3 Sc (1 at 2.80 and 2 at 2.98 Å)", "Pt": "6 Ga (2 at 2.56 and 4 at 2.59 Å) and 3 Sc (1 at 2.80 and 2 at 2.97 Å)", "Ga1": "1 Pt at 2.56 Å, 2 Ga at 2.58 and 2.59 Å, 2 Pd at 2.59 Å and 5 Sc (2 at 2.91, 1 at 3.11 and 2 at 3.23 Å)", "Ga2": "1 Pd at 2.55 Å, 2 Ga at 2.58 and 2.62 Å, 2 Pt at 2.59 Å and 5 Sc (2 at 2.90, 1 at 3.10 and 2 at 3.24 Å)"}, "shortest_distances_of_other_pairs_Å": {"Pd–Pt": 3.99}, "lowest_mixture_of_other_formulas": [{"formula": "ScPdGa2", "space_group": "Cmcm", "share_of_atoms": 0.5, "formation_energy_eV_per_atom": -0.793, "structure_is_by_analogy": true}, {"formula": "ScPtGa2", "space_group": "Cmcm", "share_of_atoms": 0.5, "formation_energy_eV_per_atom": -0.954, "structure_is_by_analogy": true}], "energy_above_that_mixture_meV_per_atom": 1}, "notes_on_the_results": {"notes": ["The relaxed crystal is itself among the listed phases, one from OQMD.", "No lower state came from starting with parallel or opposed spins."]}, "run_times": {"relaxation_and_ground_state": ["The learned potential PET-MAD, first guess at the structure, which DFT may not use (8 atoms): 16 s on 4 vCPUs (AMD EPYC).", "r²SCAN single point, 8 runs (8 atoms): from 11 s (240 k-points, light settings) to 27 s (648 k-points) on 4 vCPUs, summing to 2.7 min.", "r²SCAN single point, 4 runs (16 atoms, spin-polarised, light settings): from 20 s (144 k-points) to 29 s (120 k-points) on 16 vCPUs, summing to 95 s.", "r²SCAN relaxation, 2 runs (8 atoms, 4 steps): 13 s (300 k-points) and 17 s (648 k-points) on 16 vCPUs (AMD EPYC).", "r²SCAN single point with band energies (8 atoms, 320 k-points, bands at 261 k-points): 13 s on 16 vCPUs (AMD EPYC).", "r²SCAN single point with density of states (8 atoms, 162 k-points, 1,296-point k-mesh for the density of states): 14 s on 16 vCPUs (AMD EPYC).", "r²SCAN+SOC single point with density of states (8 atoms, 162 k-points, 1,296-point k-mesh for the density of states): 33 s on 16 vCPUs (AMD EPYC).", "Together these used 61 vCPU-minutes."]}}